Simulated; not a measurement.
{"series": "XPS lines: The electrode's outermost N site at interface 1, in a stack of amorphous HfO₂ between TaN(001) electrodes with 4.8 more O per nm², by what takes it", "what_changes": "what takes it. The atom with the hole differs too, as each member says", "about": "These values are gathered from the members' own records, and the series may have further members that aren't given here. A pair of members is compared in the methods that have both. The methods disagree on it if two put it in opposite orders, each by more than any stated margin, and it's otherwise too close to tell if one is within that margin. Signs are counted likewise. A percentage is null where the mean size is within the margin. Agreement between methods doesn't show that they're right.", "quantities": [{"quantity": "the change that the defect makes in an atom's Hf 4f binding energy, in eV", "methods_and_checks": ["XPS binding energies by ΔSCF in VASP 6.6.1, with plane waves to 420 eV and PAW potentials, in the meta-GGA r²SCAN, the meta-GGA LAK and the GGA PBEsol, each self-consistent. A binding energy is the total energy with one core electron taken from one atom, less the ground state's, with the atoms held. The valence electrons relax about the hole. The hole is spherical and has no spin, and the other core electrons are frozen, so there are no multiplets, spin–orbit splittings, satellites or widths. The structures were relaxed beforehand in our DFT code's r²SCAN. The runs have the one k-point (¼, ¼, 0), 0.2 eV of Gaussian smearing and no spin. The electron goes to the Fermi level, so the cell stays neutral. The hole's periodic images are removed by this study's own model of a Gaussian charge between grounded plates, with the oxide's calculated optical permittivity. The metal's electrons screen the hole, partly on its own atom, whose gain is counted in the bands within about 1 eV of the Fermi level. Holes are made only in the metal and within about 5.5 Å of it, since in so small a cell a further one and its images can pull the oxide's conduction band down to the Fermi level. The defect has the lowest form that a search found near its site, from starts that were built by rule or proposed by learned potentials. It's named as it was built, and its bonds show what it became. Only a few of the added and near atoms have a hole. Most near ones were picked for a bond to an added atom or for the largest change of their potential in our DFT code, so they aren't typical. The Fermi level sets its charge. Its own images are removed by that model too, with the static permittivity and a charge that is fitted to the far atoms' levels. Each binding energy is calculated as a difference from the same line in a gas. A shift uses no measured value. Against measurements, this study's HSE06 values (r²SCAN's at metals) were off on average by 0.32 eV (28.4%) in 55 shifts of atoms at interfaces or defects (with the right sign in 50 of the 51 of 0.3 eV or more), 0.33 eV (12.1%) in 16 shifts between layers (with the right sign in 16 of the 16 of 0.3 eV or more) and 0.42 eV (42% of a typical shift of 1 eV) in 38 lines counted from another element's or from a metal's Fermi level. Our marks are 25% with nine right signs in ten for each of the first two groups, and 0.5 eV for the third. By those, the first misses. Without GeO₂'s values, whose miss led us to change Ge's PAW file, the first group was 0.29 eV (26.6%) off, and the first misses. 49 more measured values have no calculated one. A measured peak's assignment to a bonding is itself often inferred, and some were measured on another shell, as Ga's and Ge's 3d. As a test of the frozen core, HSE06's shifts between gas molecules were set against all-electron ΔSCF in PySCF: Hf 4f was, on average over 3 shifts, 0.29 eV (21%) too large. Each value is one atom's, in one small model, and atoms of one bonding differ by a few tenths of an eV in a glass. The core is frozen but for the hole."], "members": [{"member": "O in place of N (built at N113), 0.9 Å outside the electrode's outer plane at interface 1: Hf292, bonded to the added O, with bonds to five O", "note": "In r²SCAN, LAK and PBEsol the hole on Hf292 with the defect takes much of an electron from the metal, so its line is a well-screened state's, up to about 1 eV under the poorly screened one. In r²SCAN, LAK and PBEsol the hole on Hf292 in the clean stack takes much of an electron from the metal, so its line is a well-screened state's, up to about 1 eV under the poorly screened one.", "r²SCAN": -0.23, "LAK": -0.22, "PBEsol": -0.22}, {"member": "a vacancy of N (built at N113), 0.3 Å outside the electrode's outer plane at interface 1: Hf292, 2.7 Å from the defect's centre, with bonds to six O", "note": "With the defect, O217 lies 1.7 Å from its own site in the clean stack; 6 bonds beyond the defect's own atoms have formed or broken, so the changes include a rearrangement of the stack. In r²SCAN, LAK and PBEsol the hole on Hf292 with the defect takes much of an electron from the metal, so its line is a well-screened state's, up to about 1 eV under the poorly screened one. In r²SCAN, LAK and PBEsol the hole on Hf292 in the clean stack takes much of an electron from the metal, so its line is a well-screened state's, up to about 1 eV under the poorly screened one.", "r²SCAN": -0.1, "LAK": -0.1, "PBEsol": -0.1}], "agreement": {"margin": 0.1, "all methods": {"on_each_member's_sign": {"agree": 1, "disagree": 0, "too_close_to_tell": 1}, "on_each_pair's_order": {"agree": 1, "disagree": 0}}, "LAK against r²SCAN": {"on_each_member's_sign": {"agree": 1, "disagree": 0, "too_close_to_tell": 1}, "on_each_pair's_order": {"agree": 1, "disagree": 0}, "mean_difference": 0.005, "mean_absolute_difference_as_percent_of_the_mean_size": 3.0, "mean_absolute_difference_in_changes_between_members_as_percent_of_their_mean_size": 7.7}, "PBEsol against r²SCAN": {"on_each_member's_sign": {"agree": 1, "disagree": 0, "too_close_to_tell": 1}, "on_each_pair's_order": {"agree": 1, "disagree": 0}, "mean_difference": 0.005, "mean_absolute_difference_as_percent_of_the_mean_size": 3.0, "mean_absolute_difference_in_changes_between_members_as_percent_of_their_mean_size": 7.7}}}, {"quantity": "the change that the defect makes in an atom's O 1s binding energy, in eV", "methods_and_checks": ["XPS binding energies by ΔSCF in VASP 6.6.1, with plane waves to 420 eV and PAW potentials, in the meta-GGA r²SCAN, the meta-GGA LAK and the GGA PBEsol, each self-consistent. A binding energy is the total energy with one core electron taken from one atom, less the ground state's, with the atoms held. The valence electrons relax about the hole. The hole is spherical and has no spin, and the other core electrons are frozen, so there are no multiplets, spin–orbit splittings, satellites or widths. The structures were relaxed beforehand in our DFT code's r²SCAN. The runs have the one k-point (¼, ¼, 0), 0.2 eV of Gaussian smearing and no spin. The electron goes to the Fermi level, so the cell stays neutral. The hole's periodic images are removed by this study's own model of a Gaussian charge between grounded plates, with the oxide's calculated optical permittivity. The metal's electrons screen the hole, partly on its own atom, whose gain is counted in the bands within about 1 eV of the Fermi level. Holes are made only in the metal and within about 5.5 Å of it, since in so small a cell a further one and its images can pull the oxide's conduction band down to the Fermi level. The defect has the lowest form that a search found near its site, from starts that were built by rule or proposed by learned potentials. It's named as it was built, and its bonds show what it became. Only a few of the added and near atoms have a hole. Most near ones were picked for a bond to an added atom or for the largest change of their potential in our DFT code, so they aren't typical. The Fermi level sets its charge. Its own images are removed by that model too, with the static permittivity and a charge that is fitted to the far atoms' levels. Each binding energy is calculated as a difference from the same line in a gas, and put on an absolute scale by the measured O 1s at 539.9 eV in H₂O (as given in Huang, J. Chem. Theory Comput., 20, 7990, 2024). A shift uses no measured value. Against measurements, this study's HSE06 values (r²SCAN's at metals) were off on average by 0.32 eV (28.4%) in 55 shifts of atoms at interfaces or defects (with the right sign in 50 of the 51 of 0.3 eV or more), 0.33 eV (12.1%) in 16 shifts between layers (with the right sign in 16 of the 16 of 0.3 eV or more) and 0.42 eV (42% of a typical shift of 1 eV) in 38 lines counted from another element's or from a metal's Fermi level. Our marks are 25% with nine right signs in ten for each of the first two groups, and 0.5 eV for the third. By those, the first misses. Without GeO₂'s values, whose miss led us to change Ge's PAW file, the first group was 0.29 eV (26.6%) off, and the first misses. 49 more measured values have no calculated one. A measured peak's assignment to a bonding is itself often inferred, and some were measured on another shell, as Ga's and Ge's 3d. Of the shifts in the first two groups, O's 12 were 0.50 eV (32.1%) off. As a test of the frozen core, HSE06's shifts between gas molecules were set against all-electron ΔSCF in PySCF: O 1s was, on average over 15 shifts, 0.02 eV (1%) off. Each value is one atom's, in one small model, and atoms of one bonding differ by a few tenths of an eV in a glass. The core is frozen but for the hole."], "members": [{"member": "O in place of N (built at N113), 0.9 Å outside the electrode's outer plane at interface 1: O307, 2.6 Å from the defect's centre, with bonds to two Hf and one Ta", "r²SCAN": -0.16, "LAK": -0.18, "PBEsol": -0.13}, {"member": "a vacancy of N (built at N113), 0.3 Å outside the electrode's outer plane at interface 1: O217, 1.1 Å from the defect's centre, with bonds to three Ta and one Hf", "note": "With the defect, O217 lies 1.7 Å from its own site in the clean stack; 6 bonds beyond the defect's own atoms have formed or broken, so the changes include a rearrangement of the stack.", "r²SCAN": 0.87, "LAK": 0.84, "PBEsol": 0.88}], "agreement": {"margin": 0.1, "all methods": {"on_each_member's_sign": {"agree": 2, "disagree": 0}, "on_each_pair's_order": {"agree": 1, "disagree": 0}}, "LAK against r²SCAN": {"on_each_member's_sign": {"agree": 2, "disagree": 0}, "on_each_pair's_order": {"agree": 1, "disagree": 0}, "mean_difference": -0.025, "mean_absolute_difference_as_percent_of_the_mean_size": 4.9, "mean_absolute_difference_in_changes_between_members_as_percent_of_their_mean_size": 1.0}, "PBEsol against r²SCAN": {"on_each_member's_sign": {"agree": 2, "disagree": 0}, "on_each_pair's_order": {"agree": 1, "disagree": 0}, "mean_difference": 0.02, "mean_absolute_difference_as_percent_of_the_mean_size": 3.9, "mean_absolute_difference_in_changes_between_members_as_percent_of_their_mean_size": 1.9}}}, {"quantity": "the change that the defect makes in an atom's Ta 4f binding energy, in eV", "methods_and_checks": ["XPS binding energies by ΔSCF in VASP 6.6.1, with plane waves to 420 eV and PAW potentials, in the meta-GGA r²SCAN, the meta-GGA LAK and the GGA PBEsol, each self-consistent. A binding energy is the total energy with one core electron taken from one atom, less the ground state's, with the atoms held. The valence electrons relax about the hole. The hole is spherical and has no spin, and the other core electrons are frozen, so there are no multiplets, spin–orbit splittings, satellites or widths. The structures were relaxed beforehand in our DFT code's r²SCAN. The runs have the one k-point (¼, ¼, 0), 0.2 eV of Gaussian smearing and no spin. The electron goes to the Fermi level, so the cell stays neutral. The hole's periodic images are removed by this study's own model of a Gaussian charge between grounded plates, with the oxide's calculated optical permittivity. The metal's electrons screen the hole, partly on its own atom, whose gain is counted in the bands within about 1 eV of the Fermi level. Holes are made only in the metal and within about 5.5 Å of it, since in so small a cell a further one and its images can pull the oxide's conduction band down to the Fermi level. The defect has the lowest form that a search found near its site, from starts that were built by rule or proposed by learned potentials. It's named as it was built, and its bonds show what it became. Only a few of the added and near atoms have a hole. Most near ones were picked for a bond to an added atom or for the largest change of their potential in our DFT code, so they aren't typical. The Fermi level sets its charge. Its own images are removed by that model too, with the static permittivity and a charge that is fitted to the far atoms' levels. Each binding energy is calculated as a difference from the same line in a gas. A shift uses no measured value. Against measurements, this study's HSE06 values (r²SCAN's at metals) were off on average by 0.32 eV (28.4%) in 55 shifts of atoms at interfaces or defects (with the right sign in 50 of the 51 of 0.3 eV or more), 0.33 eV (12.1%) in 16 shifts between layers (with the right sign in 16 of the 16 of 0.3 eV or more) and 0.42 eV (42% of a typical shift of 1 eV) in 38 lines counted from another element's or from a metal's Fermi level. Our marks are 25% with nine right signs in ten for each of the first two groups, and 0.5 eV for the third. By those, the first misses. Without GeO₂'s values, whose miss led us to change Ge's PAW file, the first group was 0.29 eV (26.6%) off, and the first misses. 49 more measured values have no calculated one. A measured peak's assignment to a bonding is itself often inferred, and some were measured on another shell, as Ga's and Ge's 3d. As a test of the frozen core, HSE06's shifts between gas molecules were set against all-electron ΔSCF in PySCF: Ta 4f was, in one shift, 0.02 eV (1%) too small. Each value is one atom's, in one small model, and atoms of one bonding differ by a few tenths of an eV in a glass. The core is frozen but for the hole."], "members": [{"member": "O in place of N (built at N113), 0.9 Å outside the electrode's outer plane at interface 1: Ta95, 3.0 Å from the defect's centre, with bonds to five N and one Ta", "r²SCAN": -0.24, "LAK": -0.22, "PBEsol": -0.26}, {"member": "a vacancy of N (built at N113), 0.3 Å outside the electrode's outer plane at interface 1: Ta125, 2.3 Å from the defect's centre, with bonds to four N and one O", "note": "With the defect, O217 lies 1.7 Å from its own site in the clean stack; 6 bonds beyond the defect's own atoms have formed or broken, so the changes include a rearrangement of the stack.", "r²SCAN": -0.66, "LAK": -0.69, "PBEsol": -0.59}], "agreement": {"margin": 0.1, "all methods": {"on_each_member's_sign": {"agree": 2, "disagree": 0}, "on_each_pair's_order": {"agree": 1, "disagree": 0}}, "LAK against r²SCAN": {"on_each_member's_sign": {"agree": 2, "disagree": 0}, "on_each_pair's_order": {"agree": 1, "disagree": 0}, "mean_difference": -0.005, "mean_absolute_difference_as_percent_of_the_mean_size": 5.6, "mean_absolute_difference_in_changes_between_members_as_percent_of_their_mean_size": 11.9}, "PBEsol against r²SCAN": {"on_each_member's_sign": {"agree": 2, "disagree": 0}, "on_each_pair's_order": {"agree": 1, "disagree": 0}, "mean_difference": 0.025, "mean_absolute_difference_as_percent_of_the_mean_size": 10.0, "mean_absolute_difference_in_changes_between_members_as_percent_of_their_mean_size": 21.4}}}]}